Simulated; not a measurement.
{"formula": "Sc11Cu4In9", "space_group": "Cmmm", "property": "electric field gradients and quadrupole couplings", "method": {"name": "r²SCAN", "program": "dft", "known_error": "In our tests on 74 crystals, none a known magnet or with a U, 83 quadrupole couplings lay typically 10% from the measured ones, but small ones can be far off, and in four salts with nearly degenerate d orbitals Fe's Mössbauer splittings were mostly 1.6 to 3 times too large."}, "notes": ["The gradients are for atoms at rest. Vzz is the tensor's principal value of largest size. A coupling is the size of eQVzz/h, for the isotope's tabulated quadrupole moment Q (Stone, IAEA, INDC(NDS)-0833, 2021). A site's number counts its element's sites in the structure's order.", "Spin–orbit coupling is left out, which can move the gradients at and beside In. In our tests it moved some heavy elements' by next to nothing, and Bi's in Bi₂Se₃ by over half.", "The gradients are those of the magnetic state, whose order, uneven filling of the orbitals or slight distortion can give a site a gradient or an asymmetry that the structure's symmetry forbids. Where it makes a site's atoms differ, the largest is given. An NQR line leaves out the hyperfine field of that order, which would split it."], "caution": "Some of these results are doubtful; see the notes after them.", "values": {"sites": {"Sc1": {"Vzz_1e21_V_per_m2": 1.18, "asymmetry": 0.66, "isotope": "45Sc", "quadrupole_coupling_size_MHz": 6.29, "highest_NQR_line_MHz": 1.29}, "Sc2": {"Vzz_1e21_V_per_m2": -2.9, "asymmetry": 0.97, "isotope": "45Sc", "quadrupole_coupling_size_MHz": 15.4, "highest_NQR_line_MHz": 2.97}, "Sc3": {"Vzz_1e21_V_per_m2": 0.46, "asymmetry": 0.17, "isotope": "45Sc", "quadrupole_coupling_size_MHz": 2.46, "highest_NQR_line_MHz": 0.526}, "Sc4": {"Vzz_1e21_V_per_m2": -3.04, "asymmetry": 0.95, "isotope": "45Sc", "quadrupole_coupling_size_MHz": 16.2, "highest_NQR_line_MHz": 3.13}, "Sc5": {"Vzz_1e21_V_per_m2": 0.97, "asymmetry": 0.74, "isotope": "45Sc", "quadrupole_coupling_size_MHz": 5.18, "highest_NQR_line_MHz": 1.05}, "Cu": {"Vzz_1e21_V_per_m2": 0.4, "asymmetry": 0.8, "Vzz_axis": "at 50° to its shortest bond (to Sc)", "isotope": "63Cu", "quadrupole_coupling_size_MHz": 2.15, "highest_NQR_line_MHz": 1.18}, "In1": {"Vzz_1e21_V_per_m2": 6.7, "asymmetry": 0.08, "isotope": "115In", "quadrupole_coupling_size_MHz": 125, "highest_NQR_line_MHz": 20.8}, "In2": {"Vzz_1e21_V_per_m2": 5.41, "asymmetry": 0.99, "isotope": "115In", "quadrupole_coupling_size_MHz": 101, "highest_NQR_line_MHz": 15.4}, "In3": {"Vzz_1e21_V_per_m2": -7.07, "asymmetry": 0.46, "isotope": "115In", "quadrupole_coupling_size_MHz": 132, "highest_NQR_line_MHz": 21.6}}}, "structure": {"cell": {"a": 13.758, "b": 20.576, "c": 3.473}, "sites": [["Sc", "2a", 0, 0, 0], ["Sc", "4g", 0.309, 0, 0], ["Sc", "4i", 0, 0.1584, 0], ["Sc", "4i", 0, 0.3716, 0], ["Sc", "8p", 0.2444, 0.171, 0], ["Cu", "8q", 0.1495, 0.3999, 0.5], ["In", "2c", 0.5, 0, 0.5], ["In", "8q", 0.108, 0.2615, 0.5], ["In", "8q", 0.1456, 0.0733, 0.5]], "relaxed_in": "r²SCAN", "starting_structure": "a calculated one from the Alexandria database"}, "ground_state": {"method": "r²SCAN", "program": "dft", "energy_above_hull_meV_per_atom": 6, "magnetic_order": "antiferromagnetic", "kind_of_order_is_decided_in_this_method": false}, "notes_on_the_results": {"notes": ["At Cu, a coarser mesh of k-points changes the gradient by 10%.", "By Löwdin's projections, Cu's d orbitals hold 9.66 electrons, and dxy + dx²−y² − (dxz + dyz)/2 − dz² is +0.01, with z along the axis of Vzz. These counts move charge from anions to cations, so they compare only between sites with like neighbours, and to about 0.03 electron. A positive imbalance makes Vzz more positive, but uneven p orbitals, which aren't counted, often outweigh it.", "At Sc1, Sc2, Sc3, Sc4, Sc5, In1, In2 and In3, a coarser mesh of k-points may change the gradient by up to a quarter, or by 0.04 × 10²¹ V/m² where it is small.", "Where the asymmetry is near 1, Vzz's sign and axis say little.", "The remaining notes are on the crystal's structure and ground state.", "The magnetic order is undecided, since the lowest states are too close to rank with confidence. DFT often gives a metal weak moments that the real one lacks, so this one's may not be real."]}, "run_times": {"this_property": ["r²SCAN single point with electric field gradients, 2 runs (48 atoms, spin-polarised): 3.1 min (54 k-points) and 5.0 min (120 k-points) on 16 vCPUs (Intel Xeon).", "r²SCAN single point (48 atoms, 96 k-points, spin-polarised): 11 min on 16 vCPUs (Intel Xeon).", "Together these used 5.0 vCPU-hours."]}}